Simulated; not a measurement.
{"material": "A free film of anatase (I4₁/amd) TiO2 with (001) faces, 6 layers of cations thick, in a 2×2 cell, at its crystal's own lattice, with 1 × (3 O replaced by 2 N) on each face of the cell", "series": ["A free film of anatase (I4₁/amd) TiO2 with (001) faces, 6 layers of cations thick, in a 2×2 cell, at its crystal's own lattice, with both faces ended alike. What changes is the ending."], "method": "Plane-wave PAW DFT in VASP 6.6.1, with static nuclei and a 600 eV cutoff, on a neutral periodic film of Ti24O42N4 with 14 Å of vacuum and a dipole correction. It was cut from the crystal's r²SCAN+rVV10 structure (indexed on a cell of 3.775, 3.775 and 9.530 Å at 90.0°, 90.0° and 90.0°), with a face of 7.549 × 7.549 Å at 90.0°. Energies are on a 1×2 k-mesh that is shifted off Γ. Levels are on a 2×2 one with Γ, which can miss a band's edge, and so are HSE06's energies, as differences from r²SCAN+rVV10's. One-shot HSE06 is HSE06's energy and levels on r²SCAN+rVV10's orbitals, without self-consistency. There is no vibrational energy, substrate or electrode. The learned potential PET-MAD, with an electrostatic term of ours, relaxed 796 arrangements of a face on 1 cut of the crystal, with the inside held, and then 48 whole films. With its steps, r²SCAN+rVV10 relaxed 6 structures, and this is the lowest that keeps the phase. The others ended +0.18, +0.28, +0.39, +0.50 and +0.59 eV from it. No larger cell was searched, and no other phase unless the film fell into it. Its cations were cut only as they can be in the face's smallest cell. Every atom was free, with no symmetry. The other functionals' values are single points on that structure and on its crystal's. By our own marks, a film keeps its phase if at most a twentieth of its middle layers' bonds break, as few are new, and as vectors they lie within 0.35 Å of the crystal's on average. A bond that moves by over 1.2 Å counts as broken.", "known_errors": ["We have no measured energy for this sort of ending.", "The crystals' ionisation energies in HSE06, one-shot or self-consistent, against 9 from photoemission on oxides and GaN: 7% off on average (our mark is 10%), and 3 are too large in size; the changes between them are 71% off (mark 50%), and 24 of 27 go the right way. This missed our marks.", "A search with twice the effort, from another seed, found a lower form, by over 0.02 J/m², in 3 of 34 films with an ending or moved ions that keep their phase. The largest gain was 0.09 J/m², or 8% of their mean surface energy.", "The records give the forms so found, but a film with no such start may have missed as much.", "In PBEsol, Quantum ESPRESSO's energies for each area differ from VASP's by 1.1% on average, in 82 of our bare films.", "On average over the 83 of our bare TiO2 films that had both, one-shot HSE06 differs from self-consistent HSE06 by 1.2% in the energy for each area, -0.04 eV (-0.4%) in the ionisation energy and +0.40 eV (+10.1%) in the gap.", "All these functionals put the anatase, brookite and α-PbO₂-type crystals under rutile, but calorimetry has the first two 27 and 7 meV per cation over it (Ranade et al., 2002), so comparisons of TiO2's phases are biased against rutile."], "thickness_at_the_crystal's_density_nm": 1.43, "r²SCAN+rVV10_phase": "Of the 72 bonds that its middle has as cut, it has broken 0, and it has made 0 new. As vectors they lie 0.14 Å from the crystal's. The coordination there is 6.0. So it keeps its phase.", "energies": {"about": "The film's energy over that of its crystal and the gases, for the area of its two faces, so it's their mean. The cell takes up 4 NH3 and gives off 6 H2O, as free molecules at 0 K.", "surface_energy_J_per_m2": {"r²SCAN+rVV10": 2.653, "r²SCAN": 2.451, "PBEsol": 2.228, "LDA": 2.583, "one-shot HSE06": 2.274, "spread_as_percent_of_the_main_value": 16}, "the_compound's_usual_phase": "rutile (P4₂/mnm)", "the_film's_energy_over_that_phase's_crystal_and_the_gases_meV_per_cation": {"r²SCAN+rVV10": 782.2, "r²SCAN": 684.0, "PBEsol": 597.0, "LDA": 730.0, "one-shot HSE06": 583.5}, "its_own_crystal's_part_of_that_meV_per_cation": {"r²SCAN+rVV10": -4.3, "r²SCAN": -42.5, "PBEsol": -63.4, "LDA": -35.8, "one-shot HSE06": -90.5}, "coverage": "1.75 × (3 O replaced by 2 N) per nm²", "energy_of_the_change_from_the_bare_film_eV": {"for": "each (3 O replaced by 2 N)", "r²SCAN+rVV10": 4.603, "r²SCAN": 4.53, "PBEsol": 4.013, "LDA": 4.466, "one-shot HSE06": 4.23, "methods_agree_on_the_sign": "yes"}}, "r²SCAN+rVV10_stress": {"about": "The film's stress beyond its crystal's, as the mean of its two faces. It's positive where a face would shrink, and x is along the cell's first axis.", "surface_stress_N_per_m": {"xx": 3.8, "yy": 3.84, "xy": 0.0}}, "levels_eV": {"the_top's_vacuum_over_the_bottom's": {"r²SCAN+rVV10": 0.0, "r²SCAN": 0.0, "PBEsol": 0.0, "LDA": 0.0}, "about_the_edges": "Against the vacuum beside each face. The film's own edges are its last filled and first empty levels, wherever in the film they lie. The crystal's edges are those of the bulk, placed by the mean potential at the middle layers' cations, so they leave out surface states and confinement.", "the_film's_own_edges": {"r²SCAN+rVV10": {"top": {"ionisation_energy": 6.67, "electron_affinity": 4.63}, "bottom": {"ionisation_energy": 6.68, "electron_affinity": 4.63}, "gap": 2.04}, "one-shot HSE06": {"top": {"ionisation_energy": 7.19, "electron_affinity": 3.8}, "bottom": {"ionisation_energy": 7.2, "electron_affinity": 3.81}, "gap": 3.39}}, "the_crystal's_edges": {"r²SCAN+rVV10": {"top": {"ionisation_energy": 7.27, "electron_affinity": 4.73}, "bottom": {"ionisation_energy": 7.28, "electron_affinity": 4.73}, "gap": 2.55}, "one-shot HSE06": {"top": {"ionisation_energy": 7.97, "electron_affinity": 3.91}, "bottom": {"ionisation_energy": 7.97, "electron_affinity": 3.92}, "gap": 4.06}}, "change_in_the_crystal's_ionisation_energy_from_the_bare_film_as_the_faces'_mean": {"r²SCAN+rVV10": 0.06, "one-shot HSE06": 0.06, "methods_agree_on_the_sign": "yes"}}, "r²SCAN+rVV10_structure": {"about": "Coordinations are Hoppe's effective ones, with their weighted bond lengths. An anion's charge is Bader's, with its hydrogens'. A face's anions are those down to 1.2 Å under its outer layer of cations.", "space_group_within_0.05_A": "P2", "its_cut_leaves_two_like_faces": true, "the_crystal": {"coordination": 6.0, "bond_A": 1.945, "bader_charge_e": 2.36, "anions": ["16 O on 3 cations at 1.95 Å, -1.18 e"]}, "layers_of_cations_from_the_top": {"coordination": [4.1, 5.7, 6.0, 6.0, 5.7, 4.1], "bond_A": [1.887, 1.967, 1.946, 1.946, 1.967, 1.887], "bader_charge_e": [2.19, 2.29, 2.36, 2.36, 2.29, 2.19]}, "spacings_between_them_A": [2.196, 2.385, 2.392, 2.385, 2.197], "their_changes_from_the_crystal's_percent": [-7.8, 0.1, 0.4, 0.1, -7.8], "each_face's_anions_and_any_foreign_ones_inside": {"top": ["1 O on 1 cation at 1.70 Å, -1.04 e", "2 O on 2 cations at 1.87 Å, -1.09 e", "4 O on 3 cations at 2.00 Å, -1.22 e"], "bottom": ["1 O on 1 cation at 1.70 Å, -1.04 e", "2 O on 2 cations at 1.87 Å, -1.09 e", "4 O on 3 cations at 2.00 Å, -1.22 e"], "inside": ["2 N on 3 cations at 1.89 Å, -1.30 e", "2 N on 4 cations at 2.06 Å, -1.42 e"]}, "cell_A": [[7.549, 0.0, 0.0], [0.0, 7.549, 0.0], [0.0, 0.0, 27.7]], "fractional_positions": {"O": "0.2490 0.1845 0.7467; 0.7493 0.6527 0.7389; 0.7497 0.1851 0.7332; 0.4909 0.9166 0.7047; 0.0080 0.9163 0.7045; 0.4804 0.4326 0.6969; 0.0186 0.4337 0.6969; 0.7494 0.5181 0.6458; 0.2494 0.4658 0.6319; 0.4734 0.7483 0.6154; 0.0244 0.7481 0.6151; 0.9697 0.2480 0.6129; 0.5283 0.2479 0.6125; 0.0126 0.9964 0.5603; 0.4904 0.9963 0.5596; 0.5149 0.5003 0.5569; 0.9877 0.5003 0.5564; 0.2513 0.2535 0.5296; 0.7511 0.7620 0.5290; 0.2506 0.7424 0.5276; 0.7504 0.2337 0.5275; 0.0014 0.2337 0.4725; 0.5013 0.7424 0.4724; 0.0008 0.7621 0.4710; 0.5005 0.2536 0.4704; 0.7644 0.5003 0.4436; 0.2369 0.5003 0.4431; 0.2616 0.9964 0.4404; 0.7394 0.9964 0.4397; 0.2233 0.2479 0.3875; 0.7820 0.2480 0.3871; 0.7273 0.7481 0.3849; 0.2783 0.7483 0.3846; 0.5024 0.4657 0.3681; 0.0023 0.5181 0.3542; 0.7331 0.4339 0.3031; 0.2714 0.4327 0.3031; 0.7437 0.9164 0.2955; 0.2609 0.9167 0.2953; 0.0021 0.1852 0.2668; 0.0024 0.6529 0.2611; 0.5027 0.1846 0.2533", "Ti": "0.2495 0.9816 0.7147; 0.7491 0.9596 0.7141; 0.7498 0.4497 0.7121; 0.2493 0.3350 0.6934; 0.9942 0.0005 0.6319; 0.5046 0.0007 0.6316; 0.5005 0.5014 0.6270; 0.9982 0.5016 0.6267; 0.9998 0.2444 0.5436; 0.4998 0.7500 0.5432; 0.5032 0.2455 0.5431; 0.0025 0.7515 0.5428; 0.7494 0.7515 0.4573; 0.2487 0.2455 0.4569; 0.2522 0.7501 0.4568; 0.7521 0.2444 0.4564; 0.7536 0.5016 0.3733; 0.2514 0.5015 0.3731; 0.2471 0.0008 0.3684; 0.7575 0.0005 0.3681; 0.5025 0.3351 0.3066; 0.0019 0.4499 0.2879; 0.0026 0.9597 0.2859; 0.5022 0.9817 0.2853", "N": "0.2496 0.0980 0.6568; 0.7491 0.9899 0.6470; 0.0026 0.9898 0.3530; 0.5021 0.0981 0.3432"}}, "run_times": ["a crystal's r²SCAN+rVV10 relaxation in VASP, with steps from PET-MAD, 2 runs (6 atoms): 218 to 370 s each on 8 vCPUs (AMD EPYC, Intel Xeon).", "a search of the faces with the learned potential PET-MAD, 5 runs (18 to 70 atoms): 114 to 630 s each on 16 vCPUs (AMD EPYC, Intel Xeon).", "a film's r²SCAN+rVV10 relaxation in VASP, with steps from PET-MAD (18 atoms): 314 s on 8 vCPUs (AMD EPYC).", "a film's r²SCAN+rVV10 relaxation in VASP, with steps from PET-MAD, 6 runs (70 atoms): 1,044 to 2,734 s each on 16 vCPUs (AMD EPYC, Intel Xeon).", "relaxations with the learned potential PET-MAD (70 atoms): 24 s on 8 vCPUs (Intel Xeon).", "a film's single points in VASP, in r²SCAN+rVV10, r²SCAN, PBEsol and the LDA, with Bader's charges by critic2 (70 atoms): 2,182 s on 16 vCPUs (Intel Xeon).", "a film's one-shot HSE06 single point in VASP, after one in r²SCAN+rVV10 (70 atoms): 1,833 s on 32 vCPUs (AMD EPYC).", "a crystal's single points in VASP, in r²SCAN+rVV10, r²SCAN, PBEsol and the LDA, with Bader's charges by critic2, 4 runs (6 to 24 atoms): 78 to 479 s each on 8 vCPUs (AMD EPYC).", "a crystal's one-shot HSE06 single point in VASP, after one in r²SCAN+rVV10 (24 atoms): 343 s on 16 vCPUs (AMD EPYC).", "a crystal's one-shot HSE06 single point in VASP, after one in r²SCAN+rVV10, 3 runs (6 atoms): 133 to 351 s each on 8 vCPUs (AMD EPYC).", "a film's single points in VASP, in r²SCAN+rVV10, r²SCAN, PBEsol and the LDA, with Bader's charges by critic2 (18 atoms): 399 s on 8 vCPUs (AMD EPYC).", "a film's one-shot HSE06 single point in VASP, after one in r²SCAN+rVV10 (18 atoms): 326 s on 16 vCPUs (AMD EPYC).", "a film's HSE06 single point in VASP, after one in r²SCAN+rVV10 (18 atoms): 4,119 s on 32 vCPUs (AMD EPYC).", "a crystal's HSE06 single point in VASP, after one in r²SCAN+rVV10 (6 atoms): 1,873 s on 16 vCPUs (AMD EPYC).", "a crystal's r²SCAN+rVV10 relaxation in VASP, with steps from PET-MAD, 2 runs (12 to 24 atoms): 394 to 976 s each on 16 vCPUs (AMD EPYC, Intel Xeon).", "a molecule's r²SCAN+rVV10 relaxation in VASP, and its single points in the other functionals, 2 runs (3 to 4 atoms): 344 to 457 s each on 16 vCPUs (AMD EPYC, Intel Xeon)."]}